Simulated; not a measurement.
{"formula": "Sc3ZrP4", "space_group": "Cmmm", "property": "plasma frequency and Fermi velocity", "method": {"name": "r²SCAN", "program": "The DFT code and BoltzTraP2 26.3.1", "known_error": "In our tests on 28 metals, its plasma frequencies missed the measured ones by 13% in the median and were mostly too high, most of all in the magnets Fe and FeSn, at 1.7 and 2.6 times the measured."}, "notes": ["BoltzTraP2 interpolated the bands from 558 irreducible k-points. The sums over the Fermi surface are at 300 K, without spin–orbit coupling. The plasma frequency is Drude's, unscreened. All electrons are taken to have one mean free path λ, which isn't calculated. Correlations that make electrons heavier are left out."], "structure": {"cell": {"a": 7.508, "b": 10.605, "c": 3.749}, "sites": [["Sc", "2a", 0, 0, 0], ["Sc", "4f", 0.25, 0.25, 0.5], ["Zr", "2b", 0.5, 0, 0], ["P", "4h", 0.2498, 0, 0.5], ["P", "4i", 0, 0.2501, 0]], "relaxed_in": "r²SCAN", "starting_structure": "a calculated one from the Alexandria database"}, "values": {"plasma_frequency_eV": 4.26, "rms_fermi_velocity_1e5_m_per_s": 7.82, "resistivity_times_mean_free_path_1e-16_ohm_m2": 21.4, "lowest_plasma_frequency_eV": 4.23, "highest_plasma_frequency_eV": 4.3, "resistivity_times_mean_free_path_along_best_axis_1e-16_ohm_m2": 21.0, "resistivity_times_mean_free_path_along_worst_axis_1e-16_ohm_m2": 21.9}, "ground_state": {"method": "r²SCAN", "program": "dft", "energy_above_hull_meV_per_atom": 0, "magnetic_order": "none"}, "notes_on_the_results": {"notes": ["The plasma frequency is 4.30 eV along c, 4.24 along b and 4.23 along a, with a root mean square of 4.26. On their own k-mesh, these sums have 0.21 states per eV and atom at the Fermi level.", "The resistivity times λ is 21.0 × 10⁻¹⁶ Ω m² along c, 21.3 along a and 21.9 along b, with a harmonic mean of 21.4."]}, "run_times": {"this_property": ["r²SCAN single point with band energies (8 atoms, 324 k-points, bands at 96 k-points): 15 s on 4 vCPUs (AMD EPYC).", "r²SCAN single point with band energies, 4 runs (8 atoms, 324 k-points): from 11 s (bands at 235 k-points) to 14 s (bands at 320 k-points) on 16 vCPUs (AMD EPYC), summing to 49 s.", "BoltzTraP2, band interpolation and Boltzmann transport, 3 runs (8 atoms, 6 bands): from 6 s (235 irreducible k-points) to 8 s (96 irreducible k-points) on 4 vCPUs (AMD EPYC), summing to 21 s.", "Together these used 15 vCPU-minutes."]}}